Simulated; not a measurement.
{"material": "amorphous SiO₂/largely crystalline HfO₂ with an oxide layer of 50% Hg and 50% Yb", "family": "dipole layers between amorphous silica and largely crystalline hafnia", "design": {"dopant": "Yb", "codopant": "Hg", "share": 50}, "added_cations_1e14_per_cm2": {"Hg": 3.63, "Yb": 3.63}, "method": "Learned potentials made this structure. NEP89 quenched the two films, and PET-MAD relaxed them, and then, with every mass set to 25 u, melted the middle of the stack at 5000 K, held it at 3200 K for 4.5 ps, cooled it to 1400 K in 9 ps and then to 100 K, and relaxed it. r²SCAN in VASP at 420 eV (PAW, Γ point, dipole correction) then relaxed it for up to 12 steps, towards 0.12 eV/Å. Atoms tagged 0 stayed where the potentials put them, and those tagged 2 moved as one body. A threshold shift is the vacuum step of a blank, which is the same stack with a layer of HfO₂, less this stack's. The learned potential is poor for open 4f shells, so it melted Lu in place of Yb, and only the DFT relaxation tells the two apart. There Yb is trivalent, with its 4f electrons held in the core, so their levels are left out of the gap. Our DFT code has no PAW file of Eu, Gd or Yb with 4f in the core, so VASP calculated these cells. The undoped ones are our DFT code's.", "check_against_measurements": "This method missed its check: for six elements, differences between mean shifts were 0.32 V off, where 0.25 was allowed and predicting no change gives 0.44. That supports a large change's direction, and not its size. The other quantities are unchecked. No measured shift was compared for Hg. No measured shift was compared for Yb.", "limits": "There is no silicon channel, gate metal or fixed charge, and the layer was put at the interface by hand. The potentials have no explicit long-range electrostatics. PET-MAD's energies favour large dipoles more than r²SCAN's do, so it probably exaggerates differences between layers. The slab's free faces can set its gap. The melt's height is fixed by an assumed volume for each oxide, which the added thickness mostly repeats.", "note": "This is one small glass. Its step scatters from glass to glass by 0.6 to 1.2 V, depending on the layer, so only the mean of many is a prediction. A state's shares are of its weight inside VASP's PAW spheres, and another division would give other shares.", "zero_of_the_shifts": "The blank only adds HfO₂ to HfO₂, which should shift nothing, yet its vacuum step lies 0.26 ± 0.05 V from that of the stack with no layer, for an unknown cause. So the zero of these shifts is unsure by about that much, and those from the blank were mostly more negative than the measured ones.", "r2SCAN": {"vacuum_step_hafnia_less_silica_eV": -1.776, "slab_gap_eV": 2.114, "highest_filled_state_shares": {"Si": 0.0, "O": 0.87, "Hf": 0.02, "Yb": 0.08, "Hg": 0.02}, "lowest_empty_state_shares": {"Si": 0.0, "O": 0.44, "Hf": 0.05, "Yb": 0.06, "Hg": 0.45}, "threshold_shift_V": 0.924, "largest_force_left_eV_per_angstrom": 0.553, "dopants": {"Hg": {"effective_coordination_number": 2.06, "oxygen_bond_angstrom": 2.039, "share_of_its_oxygens_on_Si": 0.17, "share_of_its_oxygens_on_Hf": 0.5}, "Yb": {"effective_coordination_number": 5.17, "oxygen_bond_angstrom": 2.21, "share_of_its_oxygens_on_Si": 0.16, "share_of_its_oxygens_on_Hf": 0.68}}, "Si_O_Si_bridges": 46, "oxygens_on_one_Si": 4, "O_O_bonds": 0}, "structure_from_the_learned_potentials": {"cell_angstrom": [10.5, 10.5, 29.0], "elements": "Si O Si O O O O O O Si O O O O Si Si O Si O Si O O O O Si O Si Si O O Si O O Si Si Si O O O Si O Si O O O Si Si Si Si O O O O O O O O O O O Si Si O O Si O O Si O O O O O O O Hf Hf O O Hf O O O Hf O O Hf O Hf O O Hf O Hf O O Hf Hf O O Hf O O Hf O O O O Hf Hf Hf O O O O O Hf O Hf O O O O O O O O Hf Hf O O O Hf Hf Hf O O O O O O Hf Hf O O Yb O Hg Hg Hg O O Yb O Yb O O Hg Yb O O O", "tags": "000101000011010100011110011110011111011001010010000110010001110111100011112121111121212121212111112212112121222211122122222112111221221212221222111111111111111111", "positions_angstrom": [[9.522, 5.212, 6.383], [1.116, 10.161, 7.593], [8.882, 2.516, 6.376], [2.204, 9.664, 11.967], [2.77, 6.05, 5.55], [8.264, 3.185, 12.323], [8.828, 3.955, 5.599], [6.67, 3.954, 8.949], [2.35, 8.626, 5.668], [1.227, 9.735, 6.004], [9.955, 5.418, 12.376], [7.412, 5.603, 11.799], [7.623, 1.512, 6.109], [4.516, 8.344, 9.97], [9.323, 7.994, 6.323], [3.352, 4.411, 9.144], [2.025, 3.406, 5.288], [4.542, 7.228, 8.834], [2.175, 1.933, 7.339], [3.054, 0.213, 11.085], [8.522, 1.237, 10.553], [0.826, 1.798, 9.55], [2.712, 1.761, 11.459], [5.944, 7.46, 8.015], [6.15, 8.318, 6.635], [4.614, 10.348, 11.492], [7.566, 7.189, 11.459], [9.546, 7.844, 9.423], [2.792, 0.168, 9.461], [8.635, 5.38, 7.75], [1.447, 2.0, 5.881], [6.816, 9.826, 10.206], [6.18, 2.248, 10.908], [5.539, 9.159, 10.912], [8.718, 4.598, 11.683], [1.494, 2.676, 10.796], [1.71, 0.561, 5.161], [4.269, 3.109, 9.371], [2.356, 8.879, 14.646], [3.375, 7.465, 6.119], [9.518, 6.581, 5.54], [7.53, 1.844, 11.721], [7.717, 8.217, 6.215], [4.208, 5.769, 9.492], [3.365, 7.484, 7.744], [2.111, 4.739, 6.264], [10.262, 7.001, 12.036], [8.258, 4.146, 8.726], [6.875, 0.624, 7.275], [3.033, 4.495, 7.56], [9.944, 7.774, 7.829], [7.504, 0.813, 12.934], [0.442, 2.877, 11.955], [5.924, 9.937, 6.727], [8.842, 2.826, 7.974], [9.524, 9.401, 9.902], [4.935, 7.755, 5.664], [0.576, 4.932, 6.763], [10.242, 9.147, 5.634], [0.1, 7.11, 10.422], [8.26, 10.377, 9.728], [5.791, 2.67, 9.392], [5.98, 1.523, 8.267], [8.053, 7.282, 9.878], [1.438, 9.174, 13.349], [9.03, 4.358, 10.114], [6.216, 8.001, 11.863], [1.67, 0.915, 8.491], [10.326, 1.927, 6.004], [8.086, 10.448, 8.12], [2.09, 4.076, 10.121], [0.325, 10.277, 13.653], [5.903, 3.031, 14.991], [6.585, 4.005, 18.04], [1.455, 4.782, 23.835], [3.185, 7.899, 19.703], [8.46, 6.227, 22.305], [2.945, 9.059, 17.861], [1.546, 6.489, 20.151], [8.312, 5.355, 18.4], [8.191, 0.808, 16.111], [1.471, 1.214, 20.196], [6.703, 2.392, 21.829], [10.281, 2.532, 19.648], [1.448, 2.339, 23.772], [8.359, 6.519, 20.179], [3.203, 3.634, 23.411], [6.616, 6.536, 18.19], [6.705, 3.641, 23.415], [1.489, 3.751, 19.992], [4.958, 10.033, 23.831], [3.221, 2.602, 19.709], [10.202, 7.634, 21.814], [1.564, 5.208, 18.502], [8.44, 1.296, 20.128], [4.87, 9.071, 19.769], [1.414, 10.367, 18.573], [4.964, 0.079, 18.287], [6.708, 10.361, 22.018], [8.46, 10.039, 23.829], [6.753, 2.588, 19.699], [3.208, 5.105, 22.019], [8.587, 3.747, 19.578], [6.678, 7.978, 19.648], [10.204, 10.36, 22.008], [3.271, 6.508, 18.196], [3.202, 2.384, 21.824], [1.46, 9.016, 20.056], [4.958, 0.976, 22.309], [10.208, 8.888, 23.397], [1.455, 0.973, 22.297], [10.196, 2.388, 21.818], [3.116, 1.16, 18.25], [5.0, 3.775, 20.053], [10.389, 9.083, 18.02], [8.456, 2.346, 23.781], [4.958, 6.224, 22.308], [9.311, 3.067, 14.878], [3.209, 8.887, 23.402], [6.718, 7.64, 21.823], [3.211, 7.633, 21.819], [3.21, 10.357, 22.011], [4.952, 4.785, 23.839], [4.502, 6.691, 15.567], [8.421, 8.976, 19.737], [1.457, 7.591, 23.767], [4.965, 1.242, 20.11], [0.163, 4.098, 15.936], [10.15, 7.859, 19.668], [8.467, 7.596, 23.78], [6.707, 5.112, 22.026], [6.57, 1.379, 18.126], [8.456, 0.98, 22.303], [1.457, 6.219, 22.301], [4.956, 5.182, 18.63], [4.95, 2.342, 23.785], [10.343, 1.15, 18.209], [4.963, 7.592, 23.778], [8.457, 4.79, 23.836], [10.206, 5.106, 22.015], [4.929, 6.512, 20.185], [6.713, 8.889, 23.407], [10.203, 3.636, 23.407], [1.458, 10.033, 23.822], [0.332, 3.638, 17.822], [10.3, 1.766, 13.597], [8.828, 7.758, 12.311], [6.378, 0.385, 14.696], [5.186, 4.851, 15.17], [5.966, 8.377, 15.716], [10.189, 6.263, 18.411], [1.365, 2.594, 15.068], [8.49, 10.468, 18.057], [6.538, 9.24, 17.897], [7.61, 2.836, 16.19], [8.772, 4.794, 16.552], [0.873, 7.651, 12.963], [3.04, 1.527, 15.581], [2.642, 7.518, 16.19], [4.649, 0.357, 16.144], [1.416, 5.687, 16.333], [3.317, 4.001, 18.157]]}, "structure_after_r2SCAN": {"cell_angstrom": [10.5, 10.5, 29.0], "elements": "Si O Si O O O O O O Si O O O O Si Si O Si O Si O O O O Si O Si Si O O Si O O Si Si Si O O O Si O Si O O O Si Si Si Si O O O O O O O O O O O Si Si O O Si O O Si O O O O O O O Hf Hf O O Hf O O O Hf O O Hf O Hf O O Hf O Hf O O Hf Hf O O Hf O O Hf O O O O Hf Hf Hf O O O O O Hf O Hf O O O O O O O O Hf Hf O O O Hf Hf Hf O O O O O O Hf Hf O O Yb O Hg Hg Hg O O Yb O Yb O O Hg Yb O O O", "tags": "000101000011010100011110011110011111011001010010000110010001110111100011112121111121212121212111112212112121222211122122222112111221221212221222111111111111111111", "positions_angstrom": [[9.522, 5.212, 6.383], [1.116, 10.161, 7.593], [8.882, 2.516, 6.376], [2.105, 9.76, 11.767], [2.77, 6.05, 5.55], [8.263, 3.235, 12.283], [8.828, 3.955, 5.599], [6.67, 3.954, 8.949], [2.35, 8.626, 5.668], [1.227, 9.735, 6.004], [10.094, 5.503, 12.315], [7.519, 5.662, 11.874], [7.623, 1.512, 6.109], [4.559, 8.341, 9.982], [9.323, 7.994, 6.323], [3.313, 4.417, 9.152], [2.025, 3.406, 5.288], [4.542, 7.228, 8.834], [2.175, 1.933, 7.339], [3.08, 0.28, 11.011], [8.548, 1.316, 10.444], [0.82, 1.758, 9.573], [2.73, 1.811, 11.444], [5.944, 7.46, 8.015], [6.15, 8.318, 6.635], [4.607, 10.353, 11.497], [7.643, 7.24, 11.482], [9.594, 7.893, 9.419], [2.886, 0.242, 9.389], [8.635, 5.38, 7.75], [1.447, 2.0, 5.881], [6.843, 9.872, 10.242], [6.173, 2.262, 10.89], [5.564, 9.177, 10.92], [8.826, 4.648, 11.694], [1.442, 2.673, 10.823], [1.71, 0.561, 5.161], [4.254, 3.129, 9.374], [2.5, 9.348, 14.382], [3.375, 7.465, 6.119], [9.518, 6.581, 5.54], [7.583, 1.922, 11.6], [7.717, 8.217, 6.215], [4.17, 5.78, 9.505], [3.365, 7.484, 7.744], [2.111, 4.739, 6.264], [10.358, 7.103, 12.021], [8.258, 4.146, 8.726], [6.875, 0.624, 7.275], [3.033, 4.495, 7.56], [9.944, 7.774, 7.829], [7.628, 0.855, 12.813], [0.367, 2.833, 11.972], [5.924, 9.937, 6.727], [8.842, 2.826, 7.974], [9.554, 9.45, 9.902], [4.935, 7.755, 5.664], [0.576, 4.932, 6.763], [10.242, 9.147, 5.634], [0.188, 7.21, 10.412], [8.282, 10.403, 9.713], [5.768, 2.683, 9.368], [5.98, 1.523, 8.267], [8.113, 7.314, 9.9], [1.416, 9.388, 13.19], [9.038, 4.39, 10.112], [6.279, 8.038, 11.876], [1.67, 0.915, 8.491], [10.326, 1.927, 6.004], [8.086, 10.448, 8.12], [2.045, 4.066, 10.123], [0.228, 10.388, 13.546], [6.119, 3.582, 14.7], [6.944, 4.562, 17.701], [1.829, 5.398, 23.427], [3.554, 8.464, 19.301], [8.834, 6.843, 21.897], [3.291, 9.602, 17.491], [1.951, 7.086, 19.724], [8.703, 5.926, 18.049], [8.665, 1.451, 15.579], [1.839, 1.816, 19.794], [7.077, 3.007, 21.421], [10.635, 3.115, 19.258], [1.822, 2.954, 23.364], [8.722, 7.148, 19.789], [3.578, 4.25, 23.004], [6.982, 7.098, 17.836], [7.079, 4.257, 23.008], [1.845, 4.335, 19.598], [5.332, 10.648, 23.424], [3.571, 3.183, 19.339], [10.576, 8.25, 21.406], [1.909, 5.755, 18.119], [8.811, 1.889, 19.718], [5.292, 9.646, 19.3], [1.789, 10.938, 18.204], [5.323, 0.692, 17.923], [7.082, 10.977, 21.61], [8.835, 10.655, 23.422], [7.14, 3.144, 19.317], [3.582, 5.721, 21.612], [8.937, 4.333, 19.24], [7.074, 8.53, 19.31], [10.578, 10.976, 21.6], [3.689, 7.059, 17.78], [3.577, 3.0, 21.416], [1.833, 9.606, 19.675], [5.332, 1.591, 21.902], [10.582, 9.504, 22.99], [1.83, 1.588, 21.889], [10.571, 3.004, 21.41], [3.512, 1.709, 17.899], [5.364, 4.336, 19.706], [10.786, 9.663, 17.62], [8.83, 2.962, 23.373], [5.332, 6.839, 21.9], [9.506, 3.741, 14.526], [3.583, 9.502, 22.994], [7.092, 8.255, 21.415], [3.586, 8.248, 21.411], [3.584, 10.973, 21.603], [5.326, 5.4, 23.432], [4.817, 7.366, 14.894], [8.752, 9.583, 19.23], [1.831, 8.207, 23.359], [5.359, 1.827, 19.7], [0.427, 4.632, 15.556], [10.523, 8.467, 19.268], [8.842, 8.211, 23.372], [7.081, 5.728, 21.618], [6.979, 1.911, 17.708], [8.83, 1.595, 21.895], [1.831, 6.834, 21.893], [5.319, 5.714, 18.308], [5.325, 2.957, 23.377], [10.728, 1.724, 17.823], [5.337, 8.208, 23.37], [8.831, 5.405, 23.428], [10.581, 5.722, 21.608], [5.298, 7.111, 19.799], [7.087, 9.505, 23.0], [10.577, 4.251, 23.0], [1.833, 10.648, 23.414], [0.584, 4.253, 17.484], [10.091, 1.85, 13.737], [8.91, 7.825, 12.321], [6.311, 0.968, 14.343], [5.51, 5.458, 14.673], [6.147, 8.596, 15.874], [10.56, 6.862, 18.058], [1.393, 2.896, 14.911], [8.935, 11.064, 17.541], [6.9, 9.792, 17.308], [7.866, 3.441, 15.842], [9.083, 5.413, 16.208], [0.948, 7.786, 12.976], [3.157, 1.957, 15.258], [2.924, 8.006, 15.852], [4.884, 0.908, 15.802], [1.773, 6.154, 15.974], [3.681, 4.563, 17.809]]}, "run_times": ["melt and quench of 2 cells with the learned potential PET-MAD, 64 runs (162 atoms): 2,066 to 5,110 s each on 4 vCPUs (AMD EPYC, Intel Xeon).", "r²SCAN relaxation in VASP, 114 runs (162 atoms): 1,235 to 19,064 s each on 16 vCPUs (AMD EPYC, Intel Xeon).", "HSE06 single point in VASP, 3 runs (162 atoms): 1,603 to 1,974 s each on 16 vCPUs (AMD EPYC)."]}